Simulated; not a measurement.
{"property": "adsorption energy", "adsorbate": "CO", "adsorbate_name": "carbon monoxide", "adsorbate_formula": "CO", "surface": "Ru(0001), with a quarter layer of O in hcp hollows (2×2)", "series": ["Adsorption of light diatomic gases on Ru(0001), with a quarter layer of O in hcp hollows (2×2), changing the molecule", "Adsorption of CO on metals with adsorbed O, changing the metal, with its usual cover of O", "Adsorption of CO on the metals, nitrides and oxides that meet in selective deposition, changing the surface", "Adsorption of CO on Ru(0001), changing how the surface is ended"], "definition": "The energy of the slab with one adsorbate, less those of the relaxed clean slab and the free adsorbate, so that a negative one means binding. It has no zero-point, thermal or spin–orbit term.", "method": "Plane-wave PAW DFT, with a dipole correction and Gaussian smearing of 0.2 eV, extrapolated to none. r²SCAN+rVV10 relaxed the slabs at a cutoff of 570 eV with a shifted 2×2 mesh, and their energies are single points with a shifted 3×3 mesh. rev-vdW-DF2, vdW-DF2 and RPBE each relaxed the lowest structure and its references again, with no search of its own (so a looser form may be lower in it) and with the slab scaled to its own lattice, at 510 eV (570 for vdW-DF2). The free adsorbate is in a box, at Γ with 0.01 eV of smearing. The DFT code's cutoffs are the middle of a smooth edge, and its single points have its search for lower electronic states. The slab's runs have no spin.", "slab": "The slab was cut from the bulk crystal, with 4 atomic layers. The lowest 2 are held at the bulk's places. Its cell has 64 Ru and 4 O, and one adsorbate on one side, which is 0.99 per nm².", "search": "The learned potential PET-MAD with D3 and another learned potential proposed poses from 208 starts and 24 further moves. DFT took a few steps in 8 trials, and went on to relax 2. The search was for the whole molecule, and didn't look for its reactions, whose products may lie much lower. Starts were put in contact, so a barrier may lie between the gas and a structure here.", "known_errors": "This sort of face wasn't checked against measurements. On others r²SCAN+rVV10 mostly bound small adsorbates too strongly, with mean errors of 23% for atoms, radicals and CO on bare metals, 31% for other molecules there and 41% on bare conducting compounds. Against the RPA on its own structures, on Cu, Ru, Mo and TiN, r²SCAN+rVV10 bound molecules more strongly by 0.42 eV on average (44%, in 38 cases), and atoms and radicals by 0.45 eV (12%, in 17). rev-vdW-DF2 did so by 21% and 13%. In 70 random cases, two searches that were at least as thorough as this one differed by over 0.05 eV in five (by up to 1.2 eV, or about 50%), and in a sixth only one of them found a minimum with the molecule whole. So a lower structure is missed in a few per cent or more. In 25 cases, 1.3 to 2 times the area moved the energy by 0.02 eV on average (1%), and 0.19 at most. On ten metallic faces two more held layers moved CO's and O's energies by 0.06 eV on average (2%), and by 0.13 at most.", "adsorption_energy_eV": {"r²SCAN+rVV10": -2.19, "rev-vdW-DF2": -2.02, "vdW-DF2": -1.51, "RPBE": -1.58}, "agreement": "The 4 functionals agree on the sign. They span 0.68 eV, or 31% of r²SCAN+rVV10's value.", "log10_of_the_desorption_rate_per_s": {"about": "Only an estimate, which takes the binding energy for the barrier. Its prefactor of 1e15 per second is assumed, and could be off by two or three powers of ten. Each 0.1 eV of error in the energy is about another, and r²SCAN+rVV10 mostly binds too strongly, so the true rate is probably higher, and may lie outside the range. A reaction may come first.", "150 °C": {"r²SCAN+rVV10": -11, "range_over_the_functionals": [-11, -3]}, "300 °C": {"r²SCAN+rVV10": -4, "range_over_the_functionals": [-4, 2]}}, "in_r²SCAN+rVV10": {"geometry": {"about": "A bond here is a distance within 0.4 Å of the sum of two covalent radii, or 0.3 Å with H.", "binding": "Its C is bonded to 1 Ru of the surface.", "bonds_to_the_surface": {"adsorbate C to surface Ru": {"ang": [1.89], "bond_index_ICOBI": [0.94]}}, "height_of_its_lowest_C_over_the_outermost_O_ang": 0.77, "its_most_changed_bonds_free_and_adsorbed_ang": {"C–O": [[1.126, 1.147]]}, "largest_move_in_the_slab_but_for_H_ang": {"Ru": 0.1}, "shortest_distance_to_its_periodic_images_ang": 10.79}, "parts_of_the_energy_eV": {"straining_the_slab": 0.11, "straining_the_adsorbate": 0.03, "joining_the_two_in_those_shapes": -2.33}, "rVV10's_term_within_the_whole_eV": -0.18, "bader_charges_e": {"net_on_the_adsorbate's_atoms": -0.2, "at_its_closest_bonds_before_and_after": {"adsorbate C": [1.21, 0.96], "surface Ru": [-0.01, 0.12]}}, "dipole_of_the_free_adsorbate_debye": 0.18, "work_function_clean_and_covered_eV": [5.29, 5.5], "d_band_centre_of_the_clean_site_from_the_fermi_level_eV": {"Ru": -1.64}, "vibrations": {"about": "Harmonic and unscaled. The slab is fixed. Modes against the surface are rough, and those under 100 cm⁻¹ aren't listed.", "free_per_cm": [2196], "adsorbed_per_cm": [2028, 436, 435, 426], "change_of_zero_point_energy_on_adsorption_eV": 0.08}, "other_relaxed_structures": [{"binding": "Its C is bonded to 3 Ru of the surface, in a hollow with an atom of the next layer beneath it.", "closest_bonds": ["adsorbate C to surface Ru (which had 1 O among its neighbours), 2.05 Å", "adsorbate C to surface Ru (which had 1 O among its neighbours), 2.05 Å"], "energy_from_the_same_zero_eV": -1.74}], "structure": {"about": "In Å, from the slab's nearest atom, with z along the outward normal.", "cell_ang": [[10.788, 0.0, 0.0], [-5.394, 9.343, 0.0], [0.0, 0.0, 24.0]], "adsorbate": ["C 0.01 -0.01 1.89", "O 0.01 -0.01 3.03"], "nearest_atoms_of_the_slab": ["Ru 0.00 0.00 0.00", "O 2.72 -1.57 1.12", "O -2.71 -1.57 1.12", "O 0.01 3.13 1.12", "Ru 1.28 -2.39 -0.01", "Ru 2.71 0.09 -0.01", "Ru -1.27 -2.39 -0.01", "Ru 1.44 2.30 -0.01", "Ru -2.71 0.09 -0.01", "Ru -1.43 2.30 -0.01"]}}, "as_the_other_functionals_relaxed_it": {"rev-vdW-DF2": {"lattice_longer_by_percent": 0.5, "bond_from_its_C_to_Ru_ang": 1.9}, "vdW-DF2": {"lattice_longer_by_percent": 3.6, "bond_from_its_C_to_Ru_ang": 1.94}, "RPBE": {"lattice_longer_by_percent": 1.4, "bond_from_its_C_to_Ru_ang": 1.9}}, "orbital_levels_from_the_vacuum_eV": {"about": "An empty level within 1.2 eV of the vacuum is left out.", "r²SCAN+rVV10": {"free_adsorbate": {"highest_filled": -9.43, "lowest_empty": -1.61}}}, "runs_below": "They are those on the slab with its adsorbate, and any that ran out of memory. The references' had like inputs, and are left out with their warnings. The first steps were stopped after six on purpose, which the DFT code can call a failure.", "run_times": ["relaxations with a learned potential, and not DFT (70 atoms): 22 s on one shared H100.", "search for poses with the learned potential PET-MAD-S 1.6.0 and D3 (70 atoms): 673 s on 16 vCPUs (AMD EPYC).", "r²SCAN+rVV10 first steps from several poses in the DFT code, 2 runs (70 atoms): 794 to 916 s each on 8 vCPUs (AMD EPYC).", "r²SCAN+rVV10 relaxation (70 atoms): 373 s on 8 vCPUs (AMD EPYC).", "r²SCAN+rVV10 forces at displaced structures, for vibrations, in the DFT code (70 atoms): 926 s on 8 vCPUs (AMD EPYC).", "r²SCAN+rVV10 single point, 2 runs (70 atoms): 436 to 690 s each on 8 vCPUs (AMD EPYC).", "rev-vdW-DF2 relaxation (70 atoms): 171 s on 8 vCPUs (AMD EPYC).", "rev-vdW-DF2 single point (70 atoms): 131 s on 8 vCPUs (AMD EPYC).", "vdW-DF2 relaxation (70 atoms): 417 s on 8 vCPUs (AMD EPYC).", "vdW-DF2 single point (70 atoms): 110 s on 8 vCPUs (AMD EPYC).", "RPBE relaxation (70 atoms): 315 s on 8 vCPUs (AMD EPYC).", "RPBE single point (70 atoms): 96 s on 8 vCPUs (AMD EPYC)."]}